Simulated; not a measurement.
{"formula": "Rb2Mg5As4", "space_group": "Cmcm", "property": "point defect", "of": {"defect": "Al on Mg's site", "site": ["Mg", "8g", 0.1441, 0.3741, 0.25]}, "method": {"name": "HSE06 supercell at one k-point, with the atoms held where r²SCAN+rVV10 left them after a search in PBEsol, and corrected for its size", "program": "VASP 6.6.1, with our DFT code for the band gap and the permittivities, and pydefect 0.10.1 for the correction"}, "notes": ["Only the nearest neighbours are listed, so longer bonds may be left out.", "A shallow level's depth isn't the hybrid's own, since the model takes its mass and permittivity from the study in r²SCAN.", "The remaining notes are on the crystal's structure and ground state.", "The gap in r²SCAN+rVV10 is typically 20 to 30% too narrow, by our tests."], "caution": "Some of these results are doubtful; see the notes after them.", "structure": {"cell": {"a": 12.218, "b": 7.332, "c": 12.309}, "sites": [["Rb", "8e", 0.2123, 0, 0], ["Mg", "4c", 0, 0.0061, 0.25], ["Mg", "8f", 0, 0.3588, 0.6093], ["Mg", "8g", 0.1441, 0.3741, 0.25], ["As", "8f", 0, 0.2726, 0.0964], ["As", "8g", 0.1567, 0.7452, 0.25]], "relaxed_in": "r²SCAN+rVV10", "starting_structure": "a guess, made by putting other elements into another crystal's structure, and relaxing or resizing it with learned potentials"}, "values": {"host_band_gap_eV": 2.1, "stable_charges": [1, 0], "further_charges_may_be_stable": true, "transition_levels": [{"charges": "+1/0", "above_valence_band_eV": 2.09, "below_conduction_band_eV": 0.02, "kind": "shallow donor"}]}, "ground_state": {"method": "r²SCAN+rVV10", "program": "our DFT code", "energy_above_hull_meV_per_atom": 0, "magnetic_order": "none"}, "notes_on_the_results": {"notes": ["Charges from +1 to −1 were calculated, in a supercell of 66 atoms whose images lie 12.2 Å apart. There, at one mean-value k-point, away from Γ, VASP relaxed twelve defect structures with PBEsol, and then, with r²SCAN+rVV10, the best at each charge that the defect held. A relaxation stops, often at its first step in the second functional, once it is predicted to gain under 4 meV more in the first or 8 meV in the second, and that gain is counted. One that runs out of steps may have up to 50 meV left. The size correction (after Kumagai and Oba) uses a static permittivity of 11.1 to 12.8 by axis. Of three sites it is on the one that is lowest at a charge of +1, by 0.03 and 0.17 eV in PBEsol. Its other charges were started only there, and on another site its levels may differ.", "VASP then ran HSE06 on three of the defect's structures and on the perfect cell, with the atoms held. Those are the states that were stable in r²SCAN or might become so, and the hybrid hasn't tested any other charge. The valence-band top is the perfect cell's highest level, moved by r²SCAN's step from its k-point to the true top, and the gap of 2.1 eV is HSE06's by our DFT code.", "As the Fermi level rises through the gap, the defect's charge goes from +1 to 0. (+1/0) is shallow: no deeper state of its electron was found, and a hydrogen-like model with a calculated band mass of 0.16 free-electron masses binds it by roughly 0.016 eV. No negative state was found to be stable in the gap (but no starting structure put a second electron into the first one's distortion).", "Counting from the valence-band top, the study from r²SCAN+rVV10's energies, in the same gap, has (+1/0) at 1.87 eV. That study's energy at a charge of 0 isn't plain r²SCAN's, whose self-interaction tends to spread a carrier. The trapped electron's energy is taken from its orbital, as calculated in the same structure without that carrier. Not all of that study's levels are settled.", "At a charge of +1, it has 4 As at 2.53 to 2.58 Å and 2 Mg at 3.15 Å, where Mg had 4 As at 2.61 to 2.73 Å and 2 Mg at 3.15 Å.", "At a charge of −1 the extra electrons spread widely from each of the search's usual starting structures that settled in PBEsol, whose conduction band lies too low. So four distorted starting structures were relaxed again at a k-point where that band lies 0.18 eV higher. The lowest structure that kept those electrons localised gave no such state back at the usual k-point, with its atoms held. A DX centre isn't ruled out."], "on_the_method": {"known_error": "Twenty donors' levels were 0.13 eV from measured ones on average, but the eight deeper than 0.1 eV were 0.3 off and the worst 1.2."}}, "run_times": {"this_property": ["Our DFT code, r²SCAN single point (22 atoms, 16 k-points): 16 s on 4 vCPUs (Intel Xeon).", "Our DFT code, r²SCAN single point (22 atoms, 81 k-points): 9 s on 16 vCPUs (AMD EPYC).", "Our DFT code, r²SCAN single point with band energies, 2 runs (22 atoms, 16 k-points): 6 s (bands at 17 k-points) and 18 s (bands at 43 k-points) on 16 vCPUs.", "Our DFT code, r²SCAN single point with band energies, 2 runs (22 atoms): 28 s (16 k-points, bands at 8 k-points) and 37 s (32 k-points, bands at 4 k-points) on 4 vCPUs (Intel Xeon).", "Our DFT code, HSE06 single point with band energies (22 atoms, 24 k-points, bands at 1 k-point): 1.9 min on 32 vCPUs (Intel Xeon).", "Our DFT code, r²SCAN DFPT Γ-point phonons, permittivity and Born charges with their ground state (22 atoms, 32 k-points, further k-points of its own for the field's response): 2.5 min on 16 vCPUs (AMD EPYC).", "pydefect, finite-size charge corrections, 18 runs: 2 to 3 s each on 4 vCPUs, summing to 41 s.", "Its runs, timed or not, include those on the perfect crystal, and the semilocal search for the defect's structures."]}}